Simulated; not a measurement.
{"formula": "Ca2PdCu3Ge4", "space_group": "P-4m2", "property": "Bader charges", "method": {"name": "r²SCAN, with Bader's analysis of the density", "program": "our DFT code", "known_error": "In our tests on over 100 crystals, our DFT code's and VASP's mean charges of an element differed by 0.01 e in the median, and by about 0.3 e at most, in perchlorates, where our DFT code's match a calculation with all the electrons."}, "notes": ["Sites are numbered by element in the order of the structure's list, and are given only where an element's atoms differ by 0.05 e or more.", "A Bader charge is not an oxidation state: in a salt it's usually smaller, and in an alloy it also counts how the atoms share the space.", "Our own script averages the atoms' charges, and gives any maximum of the density on a bond between two like atoms of a non-metal or metalloid to those atoms.", "Electrons between the atoms, as in an electride, count as an atom's unless the density has a maximum there."], "values": {"mean_charges_e": {"Ca": 1.42, "Pd": -0.68, "Cu": -0.27, "Ge": -0.33}, "charges_of_unlike_sites_e": {"Cu1": -0.12, "Cu2": -0.35}, "mean_basin_volumes_Å3": {"Ca": 13.7, "Pd": 20.4, "Cu": 15.8, "Ge": 20.3}}, "structure": {"cell": {"a": 4.188, "c": 10.066}, "sites": [["Ca", "2g", 0, 0.5, 0.2497], ["Pd", "1a", 0, 0, 0], ["Cu", "1b", 0.5, 0.5, 0], ["Cu", "2g", 0, 0.5, 0.6306], ["Ge", "1c", 0.5, 0.5, 0.5], ["Ge", "1d", 0, 0, 0.5], ["Ge", "2g", 0, 0.5, 0.8678]], "relaxed_in": "r²SCAN", "starting_structure": "a calculated one from the Alexandria database"}, "ground_state": {"method": "r²SCAN", "program": "our DFT code", "energy_above_hull_meV_per_atom": 49, "magnetic_order": "none"}, "run_times": {"this_property": ["Our DFT code, r²SCAN single point with Bader charges (10 atoms, 486 k-points): 61 s on 4 vCPUs (AMD EPYC)."]}}